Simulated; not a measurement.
{"what": "The passage of one Pb atom through monolayer 1H-MoSe₂ with two neighbouring empty Se columns.", "series": ["Metals through monolayer 1H-MoSe₂ with two neighbouring empty Se columns (the metal changes)", "Pb through openings in monolayer 1H-MoSe₂ (the opening changes)"], "method": "Plane-wave PAW DFT in our DFT code, with a smooth cutoff about 450 eV, Gaussian smearing of 0.01 eV, a dipole correction and a search for lower electronic states at each minimum and top. Structures, and every value that names no other method, are from r²SCAN+rVV10 on Γ alone, at its own lattice constant. The values of HSE06+rVV10, rev-vdW-DF2, RPBE are single points at those structures, and not their own minima or saddles. HSE06's rVV10 has our DFT code's own fitted damping. RPBE has no dispersion. VASP 6.6.1 repeated r²SCAN+rVV10's single points with its own PAW datasets, at 600 eV. Each value under energies includes the change that r²SCAN+rVV10 gave on a Γ-centred 3×3 k-mesh. The periodic cell is neutral, with one guest, and the sheet free-standing, with no substrate, metal film or field. Energies are static, with no zero-point or thermal terms, and with collinear spin and no spin–orbit coupling.", "search": "The learned potential PET-MAD-S 1.6 proposed the structures: it dropped the atom on up to ten spots of each face (or of one, where they're alike) and put it at 16 random places in the sheet, all within 3.1 Å of the defect's middle, and relaxed 14 ways through, of which 2 had their minima relaxed in DFT. The minima and tops given here were then relaxed in r²SCAN+rVV10, with every atom free and the cell fixed, the tops by a climbing elastic band. The atom was also dropped into the widest channel in r²SCAN+rVV10 itself. The path is the lowest over all those hops, which may be joined through copies by symmetry. Hops that looked far lower than the highest weren't climbed. No path was tried on which the atom stays behind in place of one of the sheet's, so a lower route may exist.", "lab_check": "The barriers are unchecked, as we found no measured one for a metal's passage through a known opening. Against related measurements, mostly on supported sheets or bulk crystals, r²SCAN+rVV10 missed two of our marks. Taking a top under the free atom's energy plus 0.3 eV as passable, it gave 4 of 5 reported outcomes (3 of them inferred with DFT's help), but not the only one that was blocked, Au at bilayer silica. For K on graphene it gave a binding 46% (0.46 eV) stronger, and a height just over 7% lower, than those on graphite, against marks of 25% and 7%. It met our marks on 6 bond lengths in graphene's holes (1.2% off on average; 4 are EXAFS fits of N-doped carbon powders) and on adatoms' sites and magnetism (5 of 6 right, but not Co's site).", "known_errors": "The search can miss a lower path or minimum. A second one, with other random starts and twice the effort, moved 5 of 58 random cases' barriers by over 0.1 eV: one down by 0.4 eV (53%), and four up by 8 to 14%. Another learned potential led DFT to a barrier over 0.1 eV lower in 2 of 27 (by 4 to 5%), and to such a deeper minimum in 1 of 28 (by 7% of its binding). Cells about twice as large moved 10 barriers by 0.05 eV on average (1.5% of their mean, but 45% of the smallest), and their binding energies by up to 7%, though the cases that depend most on the k-mesh weren't among them. In 4 cases VASP, on the same structures, differed by up to 0.02 eV in the barrier (at most 8%) and up to 0.13 eV in the binding energy (29% of that one).", "definitions": "A minimum counts if the guest has pulled none of the sheet's atoms from its place and lies within 3.9 Å of the defect's axis, or else only where no other was found. A landing is the lowest such one that an atom dropped from that side relaxed into, which can lie within the sheet, or at which the proposed paths stopped at over 2.2 Å from the middle on that side, if the way from there has the same top. A barrier is the path's top over that landing, so it leaves out the energy to get away again afterwards. The binding energy is the free atom's and the empty sheet's, less that of the deepest minimum that counts, which needn't lie on the path. A height is over the sheet's middle plane, as that lies about the atom. The solid metal is fcc Pb.", "empty_sheet": {"cell": "Mo27Se50", "unstrained_lattice_constant_A": 3.304, "faces_are_alike": true, "widest_straight_channel_radius_to_the_nuclei_A": 2.0, "cell_moment_muB": {"r²SCAN+rVV10": 0.0, "HSE06+rVV10": 0.0, "rev-vdW-DF2": 0.0, "RPBE": 0.0, "r²SCAN+rVV10 in VASP": 0.0}, "highest_filled_and_lowest_empty_level_from_the_upper_vacuum_eV": {"r²SCAN+rVV10": [-5.41, -4.77], "HSE06+rVV10": [-5.7, -4.52]}, "about": "This is the lowest form that was found from starts near the plain cut. One whose atoms have hopped to other sites could be lower.", "largest_move_as_the_opening_relaxed_A": 1.86}, "free_atom_moment_muB": {"r²SCAN+rVV10": 2.0, "HSE06+rVV10": 2.0, "rev-vdW-DF2": 2.0, "RPBE": 2.0, "r²SCAN+rVV10 in VASP": 2.0}, "outcome": "In r²SCAN+rVV10 the opening holds the atom 2.6 eV more tightly than the perfect sheet does, so getting away costs more than passing.", "energies": {"barrier_from_above_eV": {"r²SCAN+rVV10": 1.94, "HSE06+rVV10": 1.37, "rev-vdW-DF2": 1.93, "RPBE": 2.3, "r²SCAN+rVV10 in VASP": 1.97}, "binding_energy_eV": {"r²SCAN+rVV10": 3.62, "HSE06+rVV10": 3.86, "rev-vdW-DF2": 3.68, "RPBE": 2.77, "r²SCAN+rVV10 in VASP": 3.6}, "top_over_the_free_atom_eV": {"r²SCAN+rVV10": -1.68, "HSE06+rVV10": -2.49, "rev-vdW-DF2": -1.75, "RPBE": -0.47, "r²SCAN+rVV10 in VASP": -1.62}, "deepest_minimum_over_the_solid_metal_eV": {"r²SCAN+rVV10": -0.52}, "top_over_the_solid_metal_eV": {"r²SCAN+rVV10": 1.42}, "deepest_minimum_over_an_adatom_on_the_perfect_sheet_eV": {"r²SCAN+rVV10": -2.57, "HSE06+rVV10": -2.79, "rev-vdW-DF2": -2.61, "RPBE": -2.22}, "top_over_an_adatom_on_the_perfect_sheet_eV": {"r²SCAN+rVV10": -0.63, "HSE06+rVV10": -1.42, "rev-vdW-DF2": -0.67, "RPBE": 0.08}}, "agreement": {"barrier_from_above": "The 4 functionals span 0.93 eV (48% of r²SCAN+rVV10's value), and agree on the sign.", "binding_energy": "The 4 functionals span 1.09 eV (30% of r²SCAN+rVV10's value), and agree on the sign.", "top_over_the_free_atom": "The 4 functionals span 2.02 eV (120% of r²SCAN+rVV10's value), and agree on the sign."}, "rates": {"about": "log₁₀ of the passages a second of an atom at the upper landing, by Arrhenius's law with an assumed, and not calculated, attempt frequency of 10¹³ per second. It leaves out getting away on the far side, and the atom's leaving by easier ways.", "at_100_C": {"r²SCAN+rVV10": -13.2, "HSE06+rVV10": -5.5, "rev-vdW-DF2": -13.1, "RPBE": -18.1, "spread_in_decades": 12.6}, "at_400_C": {"r²SCAN+rVV10": -1.5, "HSE06+rVV10": 2.7, "rev-vdW-DF2": -1.4, "RPBE": -4.2, "spread_in_decades": 7.0}}, "landing_from_above": {"height_A": 2.45, "nearest_neighbours_A": {"Mo": [2.91, 3.15]}, "guest_hirshfeld_moment_muB": 0.0, "guest_bader_charge_e": 0.52, "sheet_bonds_opened": ["Mo–Se from 2.53 to 3.67 Å"], "sheet_bonds_made": ["Mo–Se from 4.20 to 2.57 Å"], "largest_move_of_a_sheet_atom_A": 1.57, "cell_moment_muB": {"r²SCAN+rVV10": 0.0, "HSE06+rVV10": 0.0, "rev-vdW-DF2": 0.0, "RPBE": 0.0, "r²SCAN+rVV10 in VASP": 0.0}, "highest_filled_and_lowest_empty_level_from_the_upper_vacuum_eV": {"r²SCAN+rVV10": [-5.28, -4.56], "HSE06+rVV10": [-5.55, -4.38]}}, "top_of_the_path": {"height_A": -0.88, "nearest_neighbours_A": {"Mo": [2.6, 2.65, 2.75]}, "guest_hirshfeld_moment_muB": 0.01, "guest_bader_charge_e": -0.05, "sheet_bonds_opened": ["Mo–Mo from 2.52 to 3.16 Å", "Mo–Se from 2.53 to 4.65 Å", "Mo–Se from 2.53 to 4.66 Å", "Mo–Mo from 2.35 to 2.94 Å"], "sheet_bonds_made": ["Mo–Se from 3.78 to 2.76 Å", "Mo–Se from 3.78 to 2.59 Å", "Mo–Se from 4.20 to 2.61 Å", "Mo–Se from 4.20 to 2.57 Å"], "largest_move_of_a_sheet_atom_A": 1.67, "cell_moment_muB": {"r²SCAN+rVV10": 0.0, "HSE06+rVV10": 0.0, "rev-vdW-DF2": 0.0, "RPBE": 0.0, "r²SCAN+rVV10 in VASP": 0.0}, "highest_filled_and_lowest_empty_level_from_the_upper_vacuum_eV": {"r²SCAN+rVV10": [-5.34, -4.65], "HSE06+rVV10": [-5.61, -4.54]}, "energy_of_bending_the_sheet_alone_eV": 2.8}, "path": {"about": "From above to below, in r²SCAN+rVV10, without the finer mesh. Energies count from the landing from above, and the images' include the smearing's entropy.", "steps": [{"minimum_eV": 0.0, "height_A": 2.45, "nearest_neighbours_A": {"Mo": [2.91, 3.15]}}, {"hop": "climbed", "top_eV": 0.33, "images_height_A": [2.45, 2.48, 2.49, 2.48, 2.46], "images_eV": [0.0, 0.07, 0.24, 0.33, 0.31], "images_cell_moment_muB": [0, 0, 0, 0, 0]}, {"minimum_eV": 0.31, "height_A": 2.46, "nearest_neighbours_A": {"Mo": [2.93, 3.14, 3.18]}}, {"hop": "climbed", "top_eV": 1.92, "images_height_A": [2.46, 2.25, 1.76, 0.88, 0.01, -0.88, -1.75, -2.18, -2.46], "images_eV": [0.31, 1.2, 1.75, 1.94, 1.79, 1.94, 1.75, 1.29, 0.31], "images_cell_moment_muB": [0, 0, 0, 0, 0, 0, 0, 0, 0], "its_dips_relaxed": [{"minimum_eV": 1.79, "height_A": -0.0, "nearest_neighbours_A": {"Mo": [2.58, 2.6, 2.71, 3.16]}}]}, {"minimum_eV": 0.31, "height_A": -2.46, "nearest_neighbours_A": {"Mo": [2.93, 3.14, 3.18]}}, {"hop": "a copy of another by symmetry", "top_eV": 0.33, "images_height_A": [-2.46, -2.48, -2.49, -2.48, -2.45], "images_eV": [0.31, 0.33, 0.24, 0.07, 0.0], "images_cell_moment_muB": [0, 0, 0, 0, 0]}, {"minimum_eV": 0.0, "height_A": -2.45, "nearest_neighbours_A": {"Mo": [2.91, 3.15]}}], "crosses_this_far_from_the_axis_A": 0.7}, "structures": {"about": "Cartesian positions in Å, from r²SCAN+rVV10, of the guest and of 24 of the sheet's atoms about its way.", "cell": [[14.866, 8.583, 0.0], [-14.866, 8.583, 0.0], [0.0, 0.0, 17.0]], "empty": ["Mo 2.14 -0.85 0.00", "Se 3.93 -1.35 1.68", "Se 3.93 -1.35 -1.68", "Se -3.90 1.49 1.64", "Se -3.90 1.49 -1.64", "Mo -0.38 -0.86 0.00", "Mo -2.23 2.57 0.00", "Se -2.41 4.35 1.70", "Se -2.41 4.35 -1.70", "Mo 0.11 2.32 0.00", "Se 0.83 0.56 1.72", "Se 0.83 0.56 -1.72", "Mo -0.78 5.26 0.00", "Se 0.81 4.11 1.64", "Se 0.81 4.11 -1.64", "Mo 4.16 2.47 0.00", "Mo -2.32 -3.28 0.00", "Se -0.70 -4.23 1.68", "Se -0.70 -4.23 -1.68", "Mo 0.88 -3.24 0.00", "Se 2.47 -4.24 -1.67", "Mo -3.90 -0.42 0.00", "Se -2.21 -1.35 1.67", "Se -2.21 -1.35 -1.67"], "landing_from_above": ["Pb -0.67 1.06 2.44", "Mo 2.19 -0.80 0.03", "Se 3.98 -1.43 1.70", "Se 3.93 -1.38 -1.65", "Se -3.94 1.46 1.64", "Se -3.90 1.50 -1.63", "Mo -0.35 -0.82 -0.07", "Mo -2.25 2.52 0.05", "Se -2.46 4.35 1.71", "Se -2.44 4.31 -1.66", "Mo 0.28 2.39 0.03", "Se 2.21 1.29 1.50", "Se 0.93 0.64 -1.71", "Mo -0.83 5.28 0.03", "Se 0.76 4.25 1.69", "Se 0.75 4.17 -1.65", "Mo 4.08 2.35 0.08", "Mo -2.34 -3.28 -0.01", "Se -0.73 -4.23 1.67", "Se -0.71 -4.22 -1.66", "Mo 0.86 -3.20 0.02", "Se 2.44 -4.22 -1.65", "Mo -3.91 -0.44 -0.02", "Se -2.19 -1.37 1.65", "Se -2.18 -1.36 -1.70"], "top_of_the_path": ["Pb -0.62 0.55 -0.95", "Mo 2.26 -0.77 -0.04", "Se 3.96 -1.42 1.65", "Se 4.00 -1.44 -1.66", "Se -3.87 1.48 1.54", "Se -3.99 1.50 -1.70", "Mo -0.68 -1.93 -0.18", "Mo -2.25 2.60 -0.12", "Se -2.39 4.31 1.65", "Se -2.43 4.41 -1.75", "Mo 0.69 2.67 -0.05", "Se 2.17 1.30 1.57", "Se 2.30 1.35 -1.63", "Mo -0.81 5.32 -0.03", "Se 0.77 4.36 1.72", "Se 0.83 4.42 -1.74", "Mo 4.01 2.34 0.03", "Mo -2.75 -3.47 -0.01", "Se -0.73 -4.07 1.57", "Se -0.71 -4.07 -1.64", "Mo 1.24 -3.39 -0.01", "Se 2.65 -4.33 -1.75", "Mo -4.07 -0.44 -0.07", "Se -2.40 -1.46 1.57", "Se -2.65 -1.65 -1.80"]}, "run_times": ["relaxation with r²SCAN+rVV10 in our DFT code (3 atoms): 7 s on 8 vCPUs (AMD EPYC).", "starting structures, relaxed by the learned potential PET-MAD-S 1.6 (77 atoms): 75 s on 4 vCPUs (AMD EPYC).", "r²SCAN+rVV10 relaxations in our DFT code, with searches for lower electronic states, 26 runs (77 to 78 atoms): 185 to 1,369 s each on 16 vCPUs (AMD EPYC, AMD EPYC 9755, Intel Xeon).", "a search for resting places and paths, by the learned potential PET-MAD-S 1.6 (78 atoms): 1,128 s on 8 vCPUs (AMD EPYC).", "r²SCAN+rVV10 climbing elastic band in our DFT code, with a search for lower electronic states at its top, 3 runs (78 atoms): 546 to 1,401 s each on 16 vCPUs (AMD EPYC, Intel Xeon).", "single points in our DFT code, with searches for lower electronic states, by r²SCAN+rVV10, rev-vdW-DF2, RPBE, 4 runs (1 to 78 atoms): 247 to 1,478 s each on 16 vCPUs (AMD EPYC, Intel Xeon).", "HSE06+rVV10 single point in our DFT code, started from r²SCAN+rVV10's, with searches for lower electronic states, 2 runs (78 atoms): 67 s each on one H100.", "single points in our DFT code, with searches for lower electronic states, by r²SCAN+rVV10 (77 atoms): 678 s on 16 vCPUs (Intel Xeon).", "HSE06+rVV10 single point in our DFT code, started from r²SCAN+rVV10's, with searches for lower electronic states, 2 runs (1 to 77 atoms): 20 to 102 s each on one H200.", "r²SCAN+rVV10 relaxation of the solid metal in our DFT code (1 atoms): 16 s on 8 vCPUs (AMD EPYC)."]}